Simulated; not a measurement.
{"material": "amorphous Sn₃₉Zn₃₉Ga₂₂ oxide", "nominal_atomic_percent": {"Ga": 8.8, "O": 60.0, "Sn": 15.6, "Zn": 15.6}, "how_its_cells_were_made": "The learned potential PET-MAD-S 1.6 cooled 6 melts of about 102 atoms (starting temperature 3200 to 3800 K) at 70 to 83 K/ps, with its pressure corrected to DFT's, to 45% of their starting temperature, and then to 300 K in a few ps. VASP, in r²SCAN+rVV10 without spin, then relaxed each glass's atoms and volume at 0 K. Springs kept the hot anions from pairing. So fast a quench leaves more disorder than a real glass has, and the composition may really crystallise or unmix.", "cell": "Number 2 of 6. One cell's values scatter about the glass's.", "atoms_in_the_cell": {"Ga": 10, "O": 60, "Sn": 15, "Zn": 15}, "structure": {"method": "A learned potential's quench, last relaxed in r²SCAN+rVV10 by our DFT code.", "cubic_cell_side_angstrom": 10.655, "positions_angstrom": {"Ga": [[3.82, 8.37, 7.52], [3.83, 4.36, 7.02], [7.54, 6.48, 0.17], [0.73, 8.63, 8.78], [1.26, 3.64, 9.16], [8.81, 1.89, 3.67], [5.78, 6.41, 8.54], [0.34, 7.85, 5.53], [1.14, 5.98, 3.37], [0.49, 10.03, 3.2]], "O": [[8.36, 1.3, 5.39], [7.89, 6.58, 4.59], [3.39, 4.53, 0.04], [4.87, 3.1, 1.66], [0.59, 10.2, 1.29], [5.46, 7.64, 6.99], [10.34, 8.3, 3.55], [7.55, 6.55, 7.75], [5.67, 9.26, 1.94], [0.43, 9.86, 5.27], [7.12, 3.11, 0.35], [2.26, 1.35, 5.02], [8.11, 4.16, 6.39], [10.39, 3.55, 0.65], [10.04, 5.59, 3.03], [8.45, 9.46, 1.81], [7.62, 9.2, 4.52], [10.25, 3.21, 5.11], [4.2, 5.62, 2.83], [5.33, 4.46, 8.14], [1.53, 8.04, 10.35], [1.63, 5.9, 1.54], [9.35, 8.26, 6.35], [8.08, 3.6, 3.48], [4.87, 7.82, 4.24], [2.01, 4.36, 3.74], [6.79, 10.56, 10.06], [2.38, 9.75, 3.01], [7.03, 6.69, 2.01], [1.31, 7.76, 7.27], [9.69, 8.8, 9.31], [7.44, 9.72, 7.21], [3.88, 6.95, 8.82], [3.64, 10.63, 0.53], [7.36, 1.23, 2.66], [4.84, 1.96, 9.44], [3.95, 7.74, 0.8], [2.13, 4.06, 7.62], [3.22, 9.59, 6.25], [8.75, 5.23, 9.96], [10.33, 5.87, 6.09], [1.81, 7.17, 4.53], [1.74, 2.09, 9.98], [2.18, 2.24, 2.14], [10.3, 0.8, 7.14], [3.38, 6.01, 6.41], [5.94, 5.59, 10.34], [6.62, 7.91, 9.9], [4.59, 3.48, 5.59], [10.16, 3.58, 8.38], [10.43, 1.16, 3.22], [4.67, 0.47, 3.98], [1.01, 5.47, 9.66], [3.06, 1.45, 7.42], [1.63, 10.24, 8.55], [5.9, 1.41, 6.66], [4.36, 9.73, 8.83], [7.87, 2.3, 8.3], [9.29, 7.14, 0.97], [9.4, 1.23, 0.01]], "Sn": [[7.28, 7.83, 6.17], [3.17, 0.8, 9.33], [5.17, 7.31, 2.36], [8.83, 3.02, 10.0], [2.73, 6.44, 10.37], [3.13, 4.04, 2.07], [8.5, 7.84, 2.97], [10.41, 5.52, 0.68], [9.07, 4.89, 4.7], [1.6, 0.24, 6.61], [4.21, 1.5, 5.67], [9.32, 2.54, 6.81], [5.25, 9.35, 10.62], [5.29, 3.69, 10.29], [9.03, 10.19, 6.01]], "Zn": [[1.14, 2.56, 3.98], [0.52, 1.55, 0.93], [1.48, 5.79, 6.91], [6.65, 3.07, 2.32], [9.13, 5.48, 7.81], [6.39, 3.31, 6.79], [6.41, 10.37, 3.45], [3.44, 0.78, 2.44], [2.27, 9.22, 1.07], [3.72, 6.21, 4.63], [6.37, 0.91, 8.43], [7.89, 0.47, 0.94], [7.88, 9.15, 9.0], [9.85, 9.15, 0.51], [3.55, 9.22, 4.4]]}}, "density": {"method": "The volume that VASP's r²SCAN+rVV10 gave after the learned potential's quench.", "known_error": "It was 4% from the measured density (root mean square) in 45 oxide glasses and dense films.", "g_per_cm3": 6.07}, "thermal_conductivity": {"method": "Calculated by the harmonic theory of Allen and Feldman, in r²SCAN+rVV10 without spin, by our plane-wave PAW DFT code. That relaxed the cell's atoms again at its volume, to 0.003 eV/Å, and found its force constants by perturbation theory, at 500 eV and Γ. They were interpolated to 4×4×4 wavevectors, with the long-ranged forces of the Born charges. A mode's diffusivity sums its couplings to the others by the heat flux, and we gave that sum's delta function a Gaussian's standard deviation of 1.1 meV, which is four spacings of the lower half of the modes. The modes have Bose–Einstein statistics, and the structure is frozen at every temperature. Anharmonicity, the long free paths of sound waves, any electrons' heat and a film's interfaces are left out.", "known_error": "It usually reads low, and it failed its check on films. For about 55 bulk oxide glasses at room temperature, it gave a median 0.8 of the measured value, and 0.65 to 1.1 for eight in ten. About a quarter of those were measured as diffusivities, which we multiplied by our own heat capacities. For 19 oxide and nitride films the median was 0.8 too, but that range was 0.5 to 1.6, and it predicted the changes between one laboratory's films no better than assuming none. In–Zn and In–Ga–Zn oxides read 0.45 to 0.75, and no oxide of Hf or Zr could be checked. Other temperatures are nearly unchecked, and the cold values can be much lower still, as Si₃N₄'s was at 100 K.", "at_300_k_w_per_m_k": 0.825, "along_x_y_and_z_at_300_k_w_per_m_k": [0.82, 0.827, 0.827], "by_temperature_w_per_m_k": {"100 K": 0.451, "150 K": 0.601, "200 K": 0.704, "250 K": 0.775, "300 K": 0.825, "400 K": 0.885, "500 K": 0.918, "600 K": 0.938}}, "dielectric_response": {"method": "Perturbation theory in r²SCAN+rVV10 by our DFT code, on a shifted 2×2×2 mesh, with the ions' part from the harmonic modes at Γ. One soft mode can dominate that part in a cell.", "known_error": "These weren't themselves checked against measurements. In 356 oxide cells both constants were a median 2% above those of a method in VASP, whose static constant erred by about 25% against measured oxides. That one was 1.6 to 1.8 times too high for five of nine films with much La or Zr, and only 0.4 to 0.6 of the four highest measured constants, those of Nb₂O₅, SrTa₂O₆, LaLuO₃ and a bismuth borate.", "electronic_dielectric_constant": 4.1, "static_dielectric_constant": 15.5, "mean_born_charges_e": {"Ga": 3.01, "O": -2.05, "Sn": 3.98, "Zn": 2.2}}, "run_times": ["r²SCAN+rVV10 relaxation, perturbation theory with a field and Allen–Feldman sums in our DFT code (100 atoms): 621 s on 16 vCPUs (AMD EPYC)."]}